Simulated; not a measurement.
{"formula": "RbTlNpF6", "space_group": "P-31c", "property": "Bader charges", "method": {"name": "r²SCAN+U (U = 1 eV on Np), with Bader's analysis of the density", "program": "our DFT code", "known_error": "In our tests on over 100 crystals, our DFT code's and VASP's mean charges of an element differed by 0.01 e in the median, and by about 0.3 e at most, in perchlorates, where our DFT code's match a calculation with all the electrons."}, "notes": ["A Bader charge is not an oxidation state: in a salt it's usually smaller, and in an alloy it also counts how the atoms share the space.", "Our own script averages the atoms' charges, and gives any maximum of the density on a bond between two like atoms of a non-metal or metalloid to those atoms.", "The values leave out spin–orbit coupling.", "The remaining notes are on the crystal's structure and ground state.", "The ground state's moments on neptunium are the spins alone, without the orbital moments that spin–orbit coupling brings. The real moments on neptunium, and their order, may be quite different, or they may vanish.", "With spin–orbit coupling a gap in r²SCAN+U is usually too narrow, so it needn't be nearer the real one than the gap without.", "r²SCAN+U can choose the wrong magnetic order, or give one to a crystal that really has none."], "caution": "The crystal's structure or ground state is in some doubt; see the notes after the results.", "values": {"mean_charges_e": {"Rb": 0.92, "Tl": 0.91, "Np": 2.77, "F": -0.77}, "mean_basin_volumes_Å3": {"Rb": 28.3, "Tl": 33.8, "Np": 17.1, "F": 18.3}}, "structure": {"cell": {"a": 6.939, "c": 9.08}, "sites": [["Rb", "2c", "1/3", "2/3", 0.25], ["Tl", "2b", 0, 0, 0], ["Np", "2d", "2/3", "1/3", 0.25], ["F", "12i", 0.0711, 0.3995, 0.6218]], "relaxed_in": "r²SCAN+U (U = 1 eV on Np)", "starting_structure": "a calculated one from the Alexandria database"}, "ground_state": {"method": "r²SCAN+U", "program": "our DFT code", "energy_above_hull_meV_per_atom": 64, "magnetic_order": "ferromagnetic", "kind_of_order_is_decided_in_this_method": false}, "notes_on_the_results": {"notes": ["The remaining notes are on the crystal's structure and ground state.", "The magnetic order is undecided, since the lowest states are too close to rank with confidence."]}, "run_times": {"this_property": ["Our DFT code, r²SCAN+U single point with Bader charges (18 atoms, 108 k-points, spin-polarised): 45 s on 16 vCPUs (Intel Xeon)."]}}